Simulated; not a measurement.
{"formula": "Gd4Co3Ga16", "space_group": "P4/mmm", "property": "Mössbauer parameters", "of": {"nucleus": "155Gd"}, "method": {"name": "r²SCAN", "program": "dft", "known_error": "In our tests its isomer shifts missed 17 measured ones by 0.02 mm/s on average, of a range of 0.7."}, "notes": ["The parameters are for atoms at rest. Velocities are for the γ ray of 86.5 keV. The coupling is eQVzz, for the ground level's tabulated quadrupole moment Q of +1270 mb (Stone, IAEA, INDC(NDS)-0833, 2021).", "The isomer shift is against a source in SmPd₃, from the density at the nucleus by a straight line that is fitted to the measured shifts of 17 sites. Thirteen of those sites are in closely related silicides, and none is in an oxide. In our tests on three metals, Vzz was 0.4 to 1.6 times the measured one.", "Spin–orbit coupling is left out, which can move the gradients at and beside Gd. In our tests it moved some heavy elements' by next to nothing, and Bi's in Bi₂Se₃ by over half.", "The gradients are those of the magnetic state, whose order, uneven filling of the orbitals or slight distortion can give a site a gradient or an asymmetry that the structure's symmetry forbids.", "Where the asymmetry is near 1, the signs and Vzz's axis say little.", "The remaining notes are on the crystal's structure and ground state.", "r²SCAN can choose the wrong magnetic order in a metal."], "structure": {"cell": {"a": 5.999, "c": 11.057}, "sites": [["Gd", "4i", 0, 0.5, 0.1956], ["Co", "1a", 0, 0, 0], ["Co", "2e", 0, 0.5, 0.5], ["Ga", "2g", 0, 0, 0.2194], ["Ga", "2h", 0.5, 0.5, 0.1929], ["Ga", "4j", 0.281, 0.281, 0], ["Ga", "8r", 0.249, 0.249, 0.3858]], "relaxed_in": "r²SCAN", "starting_structure": "a calculated one from the Materials Project"}, "values": {"sites": {"Gd": {"isomer_shift_mm_per_s": 0.58, "quadrupole_coupling_mm_per_s": 1.78, "Vzz_1e21_V_per_m2": 4.04, "asymmetry": 0.91, "Vzz_axis": "at right angles to c (towards a neighbouring Ga)"}}}, "ground_state": {"method": "r²SCAN", "program": "dft", "energy_above_hull_meV_per_atom": 0, "magnetic_order": "antiferromagnetic"}, "notes_on_the_results": {"notes": ["No hyperfine field is given, since in our tests at Eu and Gd its contact part was 3 to 8 times the whole measured field."]}, "run_times": {"this_property": ["r²SCAN single point with electric field gradients, 2 runs (23 atoms, spin-polarised): 2.8 min (216 k-points) and 6.6 min (486 k-points) on 16 vCPUs (Intel Xeon)."]}}